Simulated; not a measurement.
{"material": "HfO2 with Ti on 6.25% of the cation sites, as a (001) film at +2% biaxial strain", "series": ["Fluorite oxides with 2 Ti on cation sites, in a cell of 32 formula units, as a (001) film at +2% strain: the host changes", "HfO2 with 2 X on cation sites, in a cell of 32 formula units, as a (001) film at +2% strain: the element X changes", "HfO2 with 2 Ti on cation sites, in a cell of 32 formula units, as a (001) film: the strain changes", "HfO2 with n Ti on cation sites, in a cell of 32 formula units, as a (001) film at +2% strain: the number n changes"], "method": "Plane-wave PAW DFT in our DFT code, with static nuclei, in a neutral periodic cell of 32 formula units, Hf30Ti2O64. Structures were searched with the learned potential PET-MAD, which also proposed the steps, and relaxed on r²SCAN+rVV10's forces at the k-point (¼, ¼, ¼). Values in r²SCAN, PBEsol and LDA are each relaxed again in that functional, on its own lattice, and HSE06's are single points on the r²SCAN+rVV10 structures. Energies, gaps and charges are taken on four k-points that include Γ, after a search for lower electronic states, which also tries spin in the main method, and in the others if the gap is narrow. A gap is between the last filled and the first empty level there, a defect's included. The smooth cutoff is centred at 570 eV, or 510 eV in HSE06. The film is a bulk cell with no surfaces, whose plane is held at this strain from the same composition's stress-free polar phase (positive is tensile). It can stretch and shear out of that plane. The polar phase's long axis is a, its polar and spacer layers alternate along b, and its polar axis is c. Space groups are those of the pure oxides. The starting state was tested for a plateau by relaxing its atoms further, towards 0.001 eV/Å, and then its cell if they moved, and any fall of over 0.5 meV per formula unit was kept. The reversed states and any minimum on a route weren't tested so. The cations are in one fixed quasi-random arrangement. Coordinations are Hoppe's effective ones, with their weighted bond lengths. The dopants' and vacancies' sites aren't searched again in the reversed state, so it can differ in energy. Uniform reversal is a climbing elastic band on which the rows of anions along c are held in step, as is the ions' net shift along a and b. The atoms are otherwise free. A barrier is its top over the starting state. That top wasn't tested for a second unstable direction, so a lower way may lie beside it. The polarisation is half the charge that a reversal moves along c, by Berry phases. Those phases, and the images' and the reversed state's energies, are at (¼, ¼, ¼). The steepest slope is the field along c at which the band's own path would run downhill throughout. Nothing is relaxed in a field, so it only estimates the intrinsic coercive field. Real films switch by nuclei and moving walls, at lower fields. The free path holds no atoms, and its barrier depends on the cell's size. It was searched with PET-MAD, on which its way between the saddles rests. The other methods have only the saddle that is highest in the main one.", "known_errors": ["The checks against measurements give mean differences, for r²SCAN+rVV10 unless another method is named. Our marks were set beforehand. A value's is in brackets, and changes between compositions or stresses have to be within 50% of their size, with 80% going the right way.", "The polarisation by the tetragonal route, against spontaneous ones inferred from Y-doped HfO2 films: 12% off on 3 values (mark 20%). This met our marks.", "That polarisation, against √3 times the remanent one of (111) HfO2 films with Ce, Y or Zr: 2.1 times as large on 5 values (mark 20%); the changes are 46% off; 2 of 2 go the right way. This missed our marks. A remanent value counts only the part of a film that is polar and switches.", "The steepest slope of a uniform reversal's energy against its polarisation, on the route where it's least, against the coercive fields along c of (111) HfO2 films with Ce, Y or Zr: 7.7 times as large on 5 values (mark 50%). This missed our marks. Films switch by nuclei and moving walls.", "Barriers have no measured values. Other dopants weren't checked, nor the effects of vacancies or strain.", "VASP's r²SCAN+rVV10 differs by 4% on 22 barriers (of 74 meV per formula unit on average).", "In undoped crystals, on 24 barriers (of 106 meV per formula unit on average), the differences from the RPA are 5% for r²SCAN+rVV10, 7% for r²SCAN, 5% for PBEsol, 9% for LDA and 12% for HSE06.", "The free path is searched twice, the second time harder, and the lower sound one is kept. ", "Our DFT code warns that the Berry phases' mesh is coarse, but 2×2×4 k-points changed 15 polarisations by 0.3% at most.", "Another quasi-random arrangement of the dopants changed 48 uniform barriers by 11% on average, and 37 meV per formula unit at most."], "doubts": ["Some of these results are doubtful; see the notes after them."], "starting_state": {"r²SCAN+rVV10": {"a_b_c_A": [5.326, 5.098, 4.983], "angles_deg": [90.4, 90.0, 90.0], "volume_per_cation_site_A3": 33.83, "by_element": {"Ti": {"coordination": 5.4, "bond_A": 1.986, "bader_charge_e": 2.36}, "Hf": {"coordination": 6.6, "bond_A": 2.137, "bader_charge_e": 2.73}, "O": {"coordination": 3.3, "bond_A": 2.126, "bader_charge_e": -1.36}}, "mean_anion_shifts_from_fluorite_A": {"tetragonal_along_a": 0.388, "polar_along_c": 0.247, "antipolar_along_c": 0.268}, "mean_stress_in_the_plane_GPa": 7.7}, "gap_eV": {"r²SCAN+rVV10": 3.42, "HSE06": 4.71}}, "uniform_reversal": {"by the tetragonal structure": {"motion": "The threefold oxygens go back through their fluorite sites, and the same layers end polar.", "barrier_meV_per_formula_unit": null, "polarisation_uC_per_cm2": {"r²SCAN+rVV10": 43.7, "r²SCAN": 40.1, "PBEsol": 44.6, "LDA": 49.5}, "reversed_state's_energy_meV_per_formula_unit": {"r²SCAN+rVV10": 2.5, "r²SCAN": 2.8, "PBEsol": 2.4, "LDA": 2.1}, "no_field": "The r²SCAN+rVV10 band left this route.", "r²SCAN+rVV10": {"tetragonal_minimum": "none, so the band may pass by other structures", "note": "A structure on the way lies below both polar states, so they're only metastable against it.", "anions'_mean_travel_against_the_cations_A": 0.496, "effective_charge_of_an_anion_over_that_travel_e": -1.86, "images": {"charge_switched_uC_per_cm2": [0.0, 4.4, 10.5, 15.4, 25.4, 35.7, 42.3, 44.1, 43.9, 43.8, 43.7, 43.6, 43.4, 43.2, 43.0, 42.3, 48.1, 55.5, 64.2, 74.4, 78.8, 83.9, 87.4], "energy_meV_per_formula_unit": [0.0, 5.3, 6.8, -4.0, 0.8, -25.1, -67.7, -43.6, 4.0, 35.0, 45.2, 41.7, 29.2, 1.9, -31.1, -55.0, -42.1, -8.1, 4.3, 1.0, 11.9, 8.6, 2.5], "largest_force_left_eV_per_A": 0.07}}, "top": {"r²SCAN+rVV10": {"a_b_c_A": [5.326, 5.098, 5.021], "angles_deg": [90.0, 84.7, 90.0], "volume_per_cation_site_A3": 33.94, "by_element": {"Ti": {"coordination": 4.2, "bond_A": 1.886, "bader_charge_e": 2.33}, "Hf": {"coordination": 6.2, "bond_A": 2.116, "bader_charge_e": 2.73}, "O": {"coordination": 3.0, "bond_A": 2.104, "bader_charge_e": -1.35}}, "mean_anion_shifts_from_fluorite_A": {"tetragonal_along_a": 0.353, "polar_along_c": -0.001, "antipolar_along_c": -0.007}, "mean_stress_in_the_plane_GPa": 4.0}, "gap_eV": {"r²SCAN+rVV10": 3.83, "HSE06": 5.13}}}, "with the layers changing roles": {"motion": "The spacer layers turn polar as the polar ones turn into spacers. Halfway is the Pbcn structure, or the tetragonal one where the antipolar shift vanishes.", "barrier_meV_per_formula_unit": {"r²SCAN+rVV10": 9.9, "r²SCAN": 5.1, "PBEsol": 8.1, "LDA": 14.1, "HSE06": 4.9}, "HSE06_along_the_band": {"about": "The r²SCAN+rVV10 top is image 19, where the start is 0. HSE06 was run on each inner image whose r²SCAN+rVV10 energy over the start is positive and exceeds 80% of HSE06's at that top, and its highest counts as its top. Its own path wasn't relaxed.", "energy_by_image_meV_per_formula_unit": {"1": 2.1, "2": 4.9, "3": 4.9, "4": -1.9, "18": -1.3, "19": 4.9, "20": 4.9, "21": 1.8}}, "polarisation_uC_per_cm2": {"r²SCAN+rVV10": 43.4, "r²SCAN": 39.8, "PBEsol": 44.3, "LDA": 49.2}, "steepest_slope_as_a_field_there_and_back_MV_per_cm": {"r²SCAN+rVV10": [32.0, 25.8], "r²SCAN": [32.1, 27.0], "PBEsol": [33.1, 27.6], "LDA": [35.7, 29.6]}, "reversed_state's_energy_meV_per_formula_unit": {"r²SCAN+rVV10": 0.0, "r²SCAN": 0.0, "PBEsol": 0.0, "LDA": 0.0}, "antipolar_shift_near_halfway_A": {"r²SCAN+rVV10": 0.28, "r²SCAN": 0.28, "PBEsol": 0.28, "LDA": 0.28}, "r²SCAN+rVV10": {"note": "A structure on the way lies below both polar states, so they're only metastable against it.", "anions'_mean_travel_against_the_cations_A": 0.493, "effective_charge_of_an_anion_over_that_travel_e": -1.86, "images": {"charge_switched_uC_per_cm2": [0.0, 2.0, 5.2, 7.0, 11.1, 13.4, 18.4, 23.8, 29.2, 34.6, 40.0, 45.8, 50.0, 56.0, 61.5, 66.8, 70.7, 73.7, 76.1, 79.7, 81.5, 84.4, 86.9], "energy_meV_per_formula_unit": [0.0, 4.0, 9.0, 10.0, 4.0, -3.6, -2.5, 0.4, -6.1, -25.6, -54.5, -65.8, -37.9, -11.4, -0.3, -0.9, -4.3, -2.8, 4.6, 10.0, 9.2, 4.1, 0.0], "largest_force_left_eV_per_A": 0.06}}, "top": {"r²SCAN+rVV10": {"a_b_c_A": [5.326, 5.098, 5.007], "angles_deg": [90.4, 92.1, 90.0], "volume_per_cation_site_A3": 33.97, "by_element": {"Ti": {"coordination": 5.3, "bond_A": 1.973, "bader_charge_e": 2.36}, "Hf": {"coordination": 6.4, "bond_A": 2.124, "bader_charge_e": 2.73}, "O": {"coordination": 3.2, "bond_A": 2.114, "bader_charge_e": -1.35}}, "mean_anion_shifts_from_fluorite_A": {"tetragonal_along_a": 0.405, "polar_along_c": -0.206, "antipolar_along_c": 0.274}, "mean_stress_in_the_plane_GPa": 5.3}, "gap_eV": {"r²SCAN+rVV10": 3.5, "HSE06": 4.78}}}, "across the cation planes": {"motion": "The threefold oxygens go on through a plane of cations, by the Pbcm structure. That moves charge the opposite way to the other two routes.", "barrier_meV_per_formula_unit": {"r²SCAN+rVV10": 166.6, "r²SCAN": 190.1, "PBEsol": 166.4, "LDA": 151.1, "HSE06": 205.8}, "polarisation_uC_per_cm2": {"r²SCAN+rVV10": 74.5, "r²SCAN": 77.4, "PBEsol": 73.7, "LDA": 70.9}, "steepest_slope_as_a_field_there_and_back_MV_per_cm": {"r²SCAN+rVV10": [16.2, 16.2], "r²SCAN": [17.4, 17.3], "PBEsol": [16.6, 16.5], "LDA": [16.3, 16.2]}, "reversed_state's_energy_meV_per_formula_unit": {"r²SCAN+rVV10": 0.1, "r²SCAN": 0.1, "PBEsol": 0.2, "LDA": 0.1}, "r²SCAN+rVV10": {"anions'_mean_travel_against_the_cations_A": 0.752, "effective_charge_of_an_anion_over_that_travel_e": -2.09, "images": {"charge_switched_uC_per_cm2": [0.0, 8.9, 20.3, 35.2, 53.7, 74.5, 95.4, 114.1, 129.1, 140.3, 149.1], "energy_meV_per_formula_unit": [0.0, 9.8, 41.7, 92.3, 143.6, 166.5, 143.4, 91.5, 40.6, 9.5, 0.1], "largest_force_left_eV_per_A": 0.04}}, "top": {"r²SCAN+rVV10": {"a_b_c_A": [5.326, 5.098, 4.811], "volume_per_cation_site_A3": 32.66, "by_element": {"Ti": {"coordination": 5.5, "bond_A": 2.001, "bader_charge_e": 2.34}, "Hf": {"coordination": 6.5, "bond_A": 2.145, "bader_charge_e": 2.73}, "O": {"coordination": 3.2, "bond_A": 2.123, "bader_charge_e": -1.35}}, "mean_anion_shifts_from_fluorite_A": {"tetragonal_along_a": 0.368, "polar_along_c": 0.601, "antipolar_along_c": 0.601}, "mean_stress_in_the_plane_GPa": 10.2}, "gap_eV": {"r²SCAN+rVV10": 3.16, "HSE06": 4.44}}}}, "easiest_uniform_route": {"r²SCAN+rVV10": "with the layers changing roles", "r²SCAN": "with the layers changing roles", "PBEsol": "with the layers changing roles", "LDA": "with the layers changing roles", "HSE06": "with the layers changing roles"}, "lowest_free_path_found": {"search": "PET-MAD relaxed 14 paths, towards 3 reversed states. The one that was kept, by its r²SCAN+rVV10 top, began as the route with the layers changing roles, taken as a moving front. It has 2 high summits in PET-MAD, of which r²SCAN+rVV10 refined 2.", "barrier_meV_per_formula_unit": {"r²SCAN+rVV10": 7.6, "r²SCAN": 3.3, "PBEsol": 5.5, "LDA": 10.8, "HSE06": 3.0}, "note": "Its rows of oxygen are in step at its top, as at a saddle of uniform reversal, though a single atom can lead the motion there. That top is lower than the bands above found.", "PET-MAD": {"deepest_well_on_the_way_under_both_polar_states_meV_per_formula_unit": 82}, "r²SCAN+rVV10": {"barrier_eV_per_cell": 0.24, "rows_of_oxygen_at_the_top": {"under a fifth of the way": 0, "on their way": 1, "over four fifths of the way": 15}}, "top": {"r²SCAN+rVV10": {"a_b_c_A": [5.326, 5.098, 5.006], "angles_deg": [90.3, 92.4, 90.0], "volume_per_cation_site_A3": 33.96, "by_element": {"Ti": {"coordination": 5.4, "bond_A": 1.978, "bader_charge_e": 2.36}, "Hf": {"coordination": 6.4, "bond_A": 2.125, "bader_charge_e": 2.73}, "O": {"coordination": 3.2, "bond_A": 2.116, "bader_charge_e": -1.35}}, "mean_anion_shifts_from_fluorite_A": {"tetragonal_along_a": 0.405, "polar_along_c": -0.207, "antipolar_along_c": 0.277}, "mean_stress_in_the_plane_GPa": 5.5}, "gap_eV": {"r²SCAN+rVV10": 3.49, "HSE06": 4.77}}}, "changes": {"from": "HfO2 with Ti on 6.25% of the cation sites, as a (001) film at 0% biaxial strain", "the barrier to uniform reversal with the layers changing roles, in meV per formula unit": {"r²SCAN+rVV10": -41.9, "PBEsol": -32.2, "LDA": -41.3, "HSE06": -27.6, "methods_agree_on_the_sign": "yes"}, "the barrier to uniform reversal across the cation planes, in meV per formula unit": {"r²SCAN+rVV10": 11.4, "r²SCAN": 20.6, "PBEsol": 10.1, "LDA": -0.6, "HSE06": 22.2, "methods_agree_on_the_sign": "too close to tell"}, "the barrier on the lowest free path found, in meV per formula unit": {"r²SCAN+rVV10": -28.4, "r²SCAN": -33.5, "PBEsol": -26.9, "LDA": -23.6, "methods_agree_on_the_sign": "yes", "note": "The two paths lead to different reversed states, by different routes, which the methods can rank differently. The two paths differ in kind, as only one has its rows in step at its top."}, "the polarisation that reverses by the tetragonal structure, in μC/cm²": {"r²SCAN+rVV10": -10.3, "r²SCAN": -11.3, "PBEsol": -10.0, "LDA": -8.1, "methods_agree_on_the_sign": "yes"}, "the polarisation that reverses across the cation planes, in μC/cm²": {"r²SCAN+rVV10": 5.7, "r²SCAN": 6.6, "PBEsol": 5.3, "LDA": 3.4, "methods_agree_on_the_sign": "yes"}}, "r²SCAN+rVV10_structure_at_the_top_with_the_layers_changing_roles": {"cell_A": [[10.653, 0.0, 0.0], [0.0, 10.197, 0.0], [-0.373, -0.063, 10.006]], "fractional_positions": {"Ti": "0.0239 0.0146 0.0191; 0.2310 0.4990 0.2844", "Hf": "0.0192 0.9933 0.5349; 0.9886 0.2592 0.2843; 0.9804 0.2646 0.7789; 0.0191 0.4917 0.0356; 0.0171 0.5092 0.5184; 0.9750 0.7651 0.2773; 0.9898 0.7664 0.7916; 0.2240 0.9897 0.2747; 0.2390 0.9939 0.7870; 0.2668 0.2652 0.0389; 0.2655 0.2497 0.5211; 0.2286 0.4889 0.7774; 0.2636 0.7388 0.0152; 0.2664 0.7604 0.5331; 0.5129 0.0108 0.0196; 0.5168 0.9910 0.5346; 0.4854 0.2615 0.2901; 0.4793 0.2639 0.7803; 0.5194 0.4925 0.0363; 0.5181 0.5051 0.5227; 0.4757 0.7606 0.2769; 0.4897 0.7604 0.7854; 0.7242 0.9888 0.2813; 0.7394 0.9941 0.7892; 0.7665 0.2574 0.0318; 0.7670 0.2450 0.5230; 0.7385 0.4905 0.2875; 0.7319 0.4897 0.7794; 0.7647 0.7435 0.0199; 0.7701 0.7610 0.5371", "O": "0.1840 0.0961 0.0995; 0.0763 0.1019 0.3683; 0.1852 0.0951 0.6132; 0.0715 0.0953 0.8533; 0.1135 0.3552 0.1580; 0.1466 0.3699 0.4044; 0.0918 0.3752 0.6566; 0.1371 0.3578 0.9065; 0.1874 0.5887 0.1166; 0.0731 0.5942 0.3426; 0.1854 0.5964 0.6029; 0.0833 0.6051 0.8715; 0.0695 0.8936 0.1573; 0.1355 0.8539 0.4014; 0.1180 0.8576 0.6571; 0.1422 0.8640 0.9101; 0.4325 0.1627 0.1117; 0.3212 0.1525 0.3498; 0.4340 0.1546 0.6055; 0.3276 0.1528 0.8675; 0.3586 0.3982 0.1728; 0.3958 0.3819 0.4220; 0.3416 0.3748 0.6668; 0.3871 0.3943 0.9154; 0.4353 0.6562 0.1002; 0.3199 0.6386 0.3616; 0.4354 0.6608 0.6072; 0.3282 0.6523 0.8462; 0.3242 0.8640 0.1624; 0.3852 0.8893 0.4071; 0.3661 0.8942 0.6597; 0.3905 0.8881 0.9112; 0.6849 0.0956 0.1035; 0.5741 0.0997 0.3680; 0.6861 0.0909 0.6106; 0.5747 0.0985 0.8501; 0.6128 0.3577 0.1624; 0.6436 0.3631 0.4126; 0.5927 0.3759 0.6633; 0.6381 0.3590 0.9103; 0.6870 0.5912 0.1120; 0.5719 0.5946 0.3482; 0.6866 0.5971 0.6052; 0.5806 0.6013 0.8667; 0.5745 0.8858 0.1653; 0.6364 0.8541 0.4091; 0.6173 0.8585 0.6617; 0.6411 0.8643 0.9132; 0.9385 0.1486 0.1033; 0.8231 0.1550 0.3480; 0.9347 0.1546 0.6051; 0.8228 0.1608 0.8586; 0.8645 0.3880 0.1602; 0.8937 0.3863 0.4110; 0.8428 0.3770 0.6608; 0.8886 0.3985 0.9082; 0.9356 0.6546 0.1029; 0.8300 0.6483 0.3710; 0.9391 0.6614 0.6134; 0.8282 0.6591 0.8479; 0.8209 0.8573 0.1744; 0.8863 0.8959 0.4129; 0.8683 0.8949 0.6674; 0.8957 0.8989 0.9239"}}, "notes_on_the_results": {"doubts": ["In r²SCAN+rVV10 the band by the tetragonal structure falls into another phase, and has its top between two forms of that, so its top (45.0 meV per formula unit) isn't counted as this route's barrier, and nor are the other methods'.", "In r²SCAN+rVV10 the band with the layers changing roles passes through a structure 66 meV per formula unit below both polar states. The barrier that is given counts from the start, and the climb out of that structure is larger.", "The free path reaches the same state as the route with the layers changing roles over a lower top whose rows are also in step, so that band's barrier may be only an upper bound. The rest of the free path needn't be uniform, though.", "In PET-MAD the free path passes through a structure 82 meV per formula unit below both polar states. The barrier that is given counts from the start, and the climb out of that structure is larger.", "On the free path HSE06 has only a point at the r²SCAN+rVV10 top, and is much lower there. Its own top may lie elsewhere on that path and be higher."]}, "run_times": ["tighter r²SCAN+rVV10 relaxations of the phases in our DFT code, 6 runs (96 atoms): 69 to 313 s each on 8 vCPUs (AMD EPYC, Intel Xeon).", "one route's r²SCAN+rVV10 relaxations and elastic bands in our DFT code, with starts and steps from PET-MAD, 3 runs (96 atoms): 729 to 2,882 s each on 8 vCPUs (AMD EPYC, Intel Xeon).", "a search for paths with PET-MAD, and its r²SCAN+rVV10 saddles in our DFT code, 2 runs (96 atoms): 909 to 1,792 s each on 16 vCPUs (AMD EPYC).", "r²SCAN+rVV10 single points in our DFT code, with a search for lower electronic states and Bader charges (96 atoms): 1,707 s on 8 vCPUs (AMD EPYC).", "the phases, bands and saddle relaxed again in r²SCAN, in our DFT code, with steps from PET-MAD (96 atoms): 4,725 s on 8 vCPUs (Intel Xeon).", "tighter r²SCAN relaxations of the phases in our DFT code (96 atoms): 511 s on 8 vCPUs (Intel Xeon).", "r²SCAN single points in our DFT code, with a search for lower electronic states (96 atoms): 1,597 s on 8 vCPUs (Intel Xeon).", "the phases, bands and saddle relaxed again in PBEsol, in our DFT code, with steps from PET-MAD (96 atoms): 3,094 s on 8 vCPUs (Intel Xeon).", "tighter PBEsol relaxations of the phases in our DFT code (96 atoms): 267 s on 8 vCPUs (AMD EPYC).", "PBEsol single points in our DFT code, with a search for lower electronic states (96 atoms): 257 s on 8 vCPUs (AMD EPYC).", "the phases, bands and saddle relaxed again in LDA, in our DFT code, with steps from PET-MAD (96 atoms): 2,691 s on 8 vCPUs (AMD EPYC).", "tighter LDA relaxations of the phases in our DFT code (96 atoms): 267 s on 8 vCPUs (AMD EPYC).", "LDA single points in our DFT code, with a search for lower electronic states (96 atoms): 984 s on 8 vCPUs (Intel Xeon).", "HSE06 single points in our DFT code, with a search for lower electronic states (96 atoms): 3,809 s on 16 vCPUs (Intel Xeon).", "r²SCAN+rVV10 single points in our DFT code, with a search for lower electronic states and Berry phases (96 atoms): 5,985 s on 8 vCPUs (Intel Xeon).", "r²SCAN single points in our DFT code, with a search for lower electronic states and Berry phases (96 atoms): 6,032 s on 8 vCPUs (AMD EPYC 9755).", "PBEsol single points in our DFT code, with a search for lower electronic states and Berry phases (96 atoms): 2,049 s on 8 vCPUs (Intel Xeon).", "LDA single points in our DFT code, with a search for lower electronic states and Berry phases (96 atoms): 2,727 s on 8 vCPUs (Intel Xeon).", "HSE06 single points in our DFT code, with a search for lower electronic states (96 atoms): 82 s on one H100."]}